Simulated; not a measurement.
{"formula": "V7W2Mo2", "space_group": "C2/m", "property": "electric field gradients and quadrupole couplings", "method": {"name": "r²SCAN", "program": "dft", "known_error": "In our tests on 74 crystals, none a known magnet or with a U, 83 quadrupole couplings lay typically 10% from the measured ones, but small ones can be far off, and in four salts with nearly degenerate d orbitals Fe's Mössbauer splittings were mostly 1.6 to 3 times too large."}, "notes": ["The gradients are for atoms at rest. Vzz is the tensor's principal value of largest size. A coupling is the size of eQVzz/h, for the isotope's tabulated quadrupole moment Q (Stone, IAEA, INDC(NDS)-0833, 2021). A site's number counts its element's sites in the structure's order.", "Spin–orbit coupling is left out, which can move the gradients at and beside W. In our tests it moved some heavy elements' by next to nothing, and Bi's in Bi₂Se₃ by over half.", "We haven't compared a gradient at W with measurement, so the known error doesn't cover it.", "The gradients are those of the magnetic state, whose order, uneven filling of the orbitals or slight distortion can give a site a gradient or an asymmetry that the structure's symmetry forbids. Where it makes a site's atoms differ, the largest is given. An NQR line leaves out the hyperfine field of that order, which would split it.", "The remaining notes are on the crystal's structure and ground state.", "r²SCAN can give a metal moments that are too large, or that the real one lacks, and can choose the wrong order."], "caution": "Some of these results are doubtful; see the notes after them.", "structure": {"cell": {"a": 12.705, "b": 4.282, "c": 6.655, "beta": 120.68}, "sites": [["V", "2a", 0, 0, 0], ["V", "4i", 0.091, 0, 0.4539], ["V", "4i", 0.1806, 0, 0.9139], ["V", "4i", 0.3625, 0, 0.8147], ["W", "4i", 0.4532, 0, 0.2671], ["Mo", "4i", 0.271, 0, 0.3587]], "relaxed_in": "r²SCAN", "starting_structure": "a calculated one from the Alexandria database"}, "values": {"sites": {"V1": {"Vzz_1e21_V_per_m2": -0.46, "asymmetry": 0.81, "Vzz_axis": "at 54° to its shortest bond (to V)", "isotope": "51V", "quadrupole_coupling_size_MHz": 0.577, "highest_NQR_line_MHz": 0.115}, "V2": {"Vzz_1e21_V_per_m2": 0.56, "asymmetry": 0.95, "Vzz_axis": "at 47° to its shortest bond (to V)", "isotope": "51V", "quadrupole_coupling_size_MHz": 0.709, "highest_NQR_line_MHz": 0.137}, "V3": {"Vzz_1e21_V_per_m2": 0.6, "asymmetry": 0.68, "Vzz_axis": "at 47° to its shortest bond (to Mo)", "isotope": "51V", "quadrupole_coupling_size_MHz": 0.749, "highest_NQR_line_MHz": 0.153}, "V4": {"Vzz_1e21_V_per_m2": -0.52, "asymmetry": 0.4, "Vzz_axis": "along c", "isotope": "51V", "quadrupole_coupling_size_MHz": 0.65, "highest_NQR_line_MHz": 0.137}, "W": {"Vzz_1e21_V_per_m2": -2.87, "asymmetry": 0.79}, "Mo": {"Vzz_1e21_V_per_m2": -2.51, "asymmetry": 0.17, "isotope": "95Mo", "quadrupole_coupling_size_MHz": 1.34, "highest_NQR_line_MHz": 0.399}}}, "ground_state": {"method": "r²SCAN", "program": "dft", "energy_above_hull_meV_per_atom": 6, "magnetic_order": "ferromagnetic"}, "notes_on_the_results": {"notes": ["By Löwdin's projections, V2's d orbitals hold 3.94 electrons, and dxy + dx²−y² − (dxz + dyz)/2 − dz² is +0.02, with z along the axis of Vzz; V3's d orbitals hold 3.96 electrons, and dxy + dx²−y² − (dxz + dyz)/2 − dz² is +0.04, with z along the axis of Vzz; V4's d orbitals hold 3.96 electrons, and dxy + dx²−y² − (dxz + dyz)/2 − dz² is +0.02, with z along the axis of Vzz. These counts move charge from anions to cations, so they compare only between sites with like neighbours, and to about 0.03 electron. A positive imbalance makes Vzz more positive, but uneven p orbitals, which aren't counted, often outweigh it.", "At W and Mo, a coarser mesh of k-points may change the gradient by up to a quarter, or by 0.04 × 10²¹ V/m² where it is small.", "Where the asymmetry is near 1, Vzz's sign and axis say little."]}, "run_times": {"this_property": ["r²SCAN single point with electric field gradients, 2 runs (11 atoms, spin-polarised): 95 s (1,250 k-points) and 1.8 min (640 k-points) on 16 vCPUs (AMD EPYC).", "r²SCAN single point (11 atoms, 640 k-points, spin-polarised): 87 s on 16 vCPUs (AMD EPYC).", "Together these used 77 vCPU-minutes."]}}